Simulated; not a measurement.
{"formula": "Ba6Te3SeBr2", "space_group": "C2/m", "property": "electric field gradients and quadrupole couplings", "method": {"name": "r²SCAN+rVV10", "program": "our DFT code", "known_error": "In our tests on 74 crystals, 83 quadrupole couplings of various elements lay typically 10% from the measured ones, and within 25% four times in five, though small ones can be far off."}, "notes": ["The gradients are for atoms at rest. Vzz is the tensor's principal value of largest size. A coupling is the size of eQVzz/h, for the isotope's tabulated quadrupole moment Q (Stone, IAEA, INDC(NDS)-0833, 2021). A site's number counts its element's sites in the structure's order.", "Spin–orbit coupling is left out, which can move the gradients at and beside Te. In our tests it moved some heavy elements' by next to nothing, and Bi's in Bi₂Se₃ by over half."], "structure": {"cell": {"a": 8.378, "b": 14.498, "c": 8.213, "beta": 109.79}, "sites": [["Ba", "4i", 0.2599, 0, 0.747], ["Ba", "8j", 0.2427, 0.3386, 0.7439], ["Te", "2a", 0, 0, 0], ["Te", "4g", 0, 0.3294, 0], ["Se", "2d", 0, 0.5, 0.5], ["Br", "4h", 0, 0.1657, 0.5]], "relaxed_in": "r²SCAN+rVV10", "starting_structure": "a calculated one from the Alexandria database"}, "values": {"sites": {"Ba1": {"Vzz_1e21_V_per_m2": -5.38, "asymmetry": 0.41, "isotope": "137Ba", "quadrupole_coupling_size_MHz": 30.7, "highest_NQR_line_MHz": 15.8}, "Ba2": {"Vzz_1e21_V_per_m2": -5.58, "asymmetry": 0.41, "isotope": "137Ba", "quadrupole_coupling_size_MHz": 31.8, "highest_NQR_line_MHz": 16.4}, "Te1": {"Vzz_1e21_V_per_m2": 4.4, "asymmetry": 0.15}, "Te2": {"Vzz_1e21_V_per_m2": 3.8, "asymmetry": 0.28}, "Se": {"Vzz_1e21_V_per_m2": -2.61, "asymmetry": 0.1}, "Br": {"Vzz_1e21_V_per_m2": -2.61, "asymmetry": 0.02, "Vzz_axis": "at 54° to its shortest bond (to Ba)", "isotope": "79Br", "quadrupole_coupling_size_MHz": 19.5, "highest_NQR_line_MHz": 9.74}}}, "ground_state": {"method": "r²SCAN+rVV10", "program": "our DFT code", "energy_above_hull_meV_per_atom": 10, "magnetic_order": "none"}, "repeats": [{"of": "a calculation of field gradients", "report": ["Electric field gradients at Br, by VASP in r²SCAN+rVV10, for the crystal at rest. Vzz is the tensor's principal value of largest size, in 10²¹ V/m², and η its asymmetry. C_Q is the size of eQVzz/h, for ⁷⁹Br, which has spin 3/2 and Q = +308.7 mb. Every atom is held where it was in our DFT code's calculation of the field gradients.", "Br: Vzz = −2.59 at 54° to its shortest bond (to Ba) and η = 0.02, so ⁷⁹Br has C_Q = 19.3 MHz and its NQR line at 9.66 MHz.", "Vzz at other sites: Ba1 −5.21, Ba2 −5.42, Te1 +4.38, Te2 +3.71, Se −2.57.", "Spin–orbit coupling is left out, which can move the gradients at and beside Te.", "In our tests in r²SCAN, gradients of over 10²¹ V/m² differed between the two codes by 2.5% in the median, and by 14% or more at one site in ten.", "The number of sites follows from the structure, which the repeat holds, so it isn't checked."]}], "notes_on_the_results": {"notes": ["By Löwdin's projections, Br's p orbital along the axis of Vzz holds 1.80 electrons, and the two across it 1.79 each on average. These counts move charge from anions to cations, so they compare only between sites with like neighbours, and to about 0.03 electron. In our tests an imbalance of under 0.2 electron followed the gradient poorly.", "At Ba1, Ba2, Te1, Te2 and Se, a coarser mesh of k-points may change the gradient by up to a quarter, or by 0.04 × 10²¹ V/m² where it is small."]}, "run_times": {"this_property": ["Our DFT code, r²SCAN+rVV10 single point with electric field gradients, 2 runs (12 atoms): 17 s (6×6×6 k-mesh) and 50 s (480 k-points) on 16 vCPUs (Intel Xeon).", "Our DFT code, r²SCAN+rVV10 single point (12 atoms, 6×6×6 k-mesh): 34 s on 16 vCPUs (Intel Xeon).", "Together these used 27 vCPU-minutes."]}}